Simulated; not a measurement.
{"formula": "Sr3Au2", "space_group": "R-3", "property": "plasma frequency and Fermi velocity", "method": {"name": "r²SCAN", "program": "The DFT code and BoltzTraP2 26.3.1", "known_error": "In our tests on 28 metals, its plasma frequencies missed the measured ones by 13% in the median and were mostly too high, most of all in the magnets Fe and FeSn, at 1.7 and 2.6 times the measured."}, "notes": ["BoltzTraP2 interpolated the bands from 1676 irreducible k-points. The sums over the Fermi surface are at 300 K, without spin–orbit coupling. The plasma frequency is Drude's, unscreened. All electrons are taken to have one mean free path λ, which isn't calculated. Correlations that make electrons heavier are left out."], "structure": {"cell": {"a": 9.653, "c": 18.552}, "sites": [["Sr", "3a", 0, 0, 0], ["Sr", "6c", 0, 0, 0.2006], ["Sr", "18f", 0.0115, 0.2624, 0.5931], ["Au", "18f", 0.0239, 0.6115, 0.5673]], "relaxed_in": "r²SCAN", "starting_structure": "a measured one from the Crystallography Open Database"}, "values": {"plasma_frequency_eV": 2.28, "rms_fermi_velocity_1e5_m_per_s": 3.51, "resistivity_times_mean_free_path_1e-16_ohm_m2": 35.7, "lowest_plasma_frequency_eV": 2.03, "highest_plasma_frequency_eV": 2.71, "resistivity_times_mean_free_path_along_best_axis_1e-16_ohm_m2": 26.9, "resistivity_times_mean_free_path_along_worst_axis_1e-16_ohm_m2": 42.8}, "ground_state": {"method": "r²SCAN", "program": "dft", "energy_above_hull_meV_per_atom": 0, "magnetic_order": "none"}, "notes_on_the_results": {"notes": ["The plasma frequency is 2.03 eV in the ab plane and 2.71 along c, with a root mean square of 2.28.", "The resistivity times λ is 42.8 × 10⁻¹⁶ Ω m² in the ab plane and 26.9 along c, with a harmonic mean of 35.7."]}, "run_times": {"this_property": ["r²SCAN single point with band energies, 10 runs (15 atoms, 80 k-points): from 12 s (bands at 30 k-points) to 79 s (bands at 838 k-points) on 16 vCPUs (AMD EPYC), summing to 6.9 min.", "BoltzTraP2, band interpolation and Boltzmann transport, 5 runs (15 atoms, 7 bands): from 3 s (30 irreducible k-points) to 17 s (1,676 irreducible k-points) on 4 vCPUs (AMD EPYC), summing to 31 s.", "Together these used 1.9 vCPU-hours."]}}